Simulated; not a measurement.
{"formula": "CdSnP2", "space_group": "I-42d", "property": "point defect", "of": {"defect": "Li on Cd's site"}, "method": {"name": "HSE06 supercell at one k-point, with the atoms held where r²SCAN+rVV10 left them after a search in PBEsol, and corrected for its size", "program": "VASP 6.6.1, with our DFT code for the band gap and the permittivities, and pydefect 0.10.1 for the correction", "known_error": "Only two deep acceptors' levels were checked, which were 0.06 and 0.13 eV deeper than measured."}, "notes": ["Charges from +1 to −1 were calculated, in a supercell of 48 atoms whose images lie 11.0 Å apart. There, at one mean-value k-point, away from Γ, VASP relaxed eight defect structures with PBEsol, and then, with r²SCAN+rVV10, the best at each charge that the defect held. A relaxation stops, often at its first step in the second functional, once it is predicted to gain under 4 meV more in the first or 8 meV in the second, and that gain is counted. One that runs out of steps may have up to 50 meV left. The size correction (after Kumagai and Oba) uses a static permittivity of 13.2 to 13.4 by axis.", "Only the nearest neighbours are listed, so longer bonds may be left out.", "A shallow level's depth isn't the hybrid's own, since the model takes its mass and permittivity from the study in r²SCAN."], "caution": "Some of these results are doubtful; see the notes after them.", "structure": {"cell": {"a": 5.91, "c": 11.553}, "sites": [["Cd", "4a", 0, 0, 0], ["Sn", "4b", 0, 0, 0.5], ["P", "8d", 0.2571, 0.25, 0.125]], "relaxed_in": "r²SCAN+rVV10", "starting_structure": "a calculated one from the Materials Project"}, "values": {"host_band_gap_eV": 1.2, "stable_charges": [0, -1], "transition_levels": [{"charges": "0/-1", "above_valence_band_eV": 0.03, "below_conduction_band_eV": 1.17, "kind": "shallow acceptor"}]}, "ground_state": {"method": "r²SCAN+rVV10", "program": "our DFT code", "energy_above_hull_meV_per_atom": 0, "magnetic_order": "none"}, "notes_on_the_results": {"notes": ["VASP then ran HSE06 on two of the defect's structures and on the perfect cell, with the atoms held. Those are the states that were stable in r²SCAN or might become so, and the hybrid hasn't tested any other charge. The valence-band top is the perfect cell's highest level, moved by r²SCAN's step from its k-point to the true top, and the gap of 1.2 eV is HSE06's by our DFT code. These values leave out spin–orbit coupling, which hardly changes the ground state's gap.", "As the Fermi level rises through the gap, the defect's charge goes from 0 to −1. (0/−1) is shallow: no deeper state of its hole was found, and a hydrogen-like model with a calculated band mass of 0.39 free-electron masses binds it by roughly 0.03 eV. No positive state was found to be stable in the gap.", "Counting from the valence-band top, the study from r²SCAN+rVV10's energies, in the same gap, has (0/−1) shallow, about 0.03 eV from the valence-band top by a hydrogen-like model.", "At a charge of −1, it has 4 P at 2.46 Å, where Cd had 4 P at 2.56 Å.", "In HSE06 some of the charge is in a band at a charge of 0, so that state is left out.", "These further numbers aren't settled. A state at a charge of 0 isn't counted, since some of the charge is in a band. If it is counted, then by HSE06's own states, at 0 and −1, (0/−1) lies 0.01 eV above the valence-band top. The energy of so spread a hole depends on the cell. At its one k-point, the perfect crystal's highest filled level lies 0.25 eV below the valence-band top, and the hole gains up to 0.11 eV by exchange with itself.", "The remaining notes are on the crystal's structure and ground state.", "At its size, the gap in r²SCAN+rVV10 is typically 20 to 40% too narrow, by our tests, and can be under half the real one."]}, "run_times": {"this_property": ["Our DFT code, r²SCAN single point, 2 runs (8 atoms): 8 s (75 k-points) and 13 s (200 k-points) on 4 vCPUs (AMD EPYC).", "Our DFT code, r²SCAN single point with band energies, 3 runs (8 atoms): from 8 s (5×5×5 k-mesh, bands at 4 k-points) to 20 s (147 k-points, bands at 70 k-points) on 4 vCPUs (AMD EPYC), summing to 37 s.", "Our DFT code, HSE06 single point (8 atoms, 75 k-points): 27 s on 16 vCPUs (AMD EPYC).", "Our DFT code, r²SCAN DFPT Γ-point phonons, permittivity and Born charges with their ground state (8 atoms, 147 k-points, 147-point k-mesh for the density and further k-points of its own for the field's response): 46 s on 16 vCPUs (AMD EPYC).", "pydefect, finite-size charge corrections, 8 runs: 2 to 3 s each on 4 vCPUs (AMD EPYC), summing to 20 s.", "Its runs, timed or not, include those on the perfect crystal, and the semilocal search for the defect's structures."]}}